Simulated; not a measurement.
{"formula": "VMnFe4", "space_group": "P2/c", "property": "relaxed structure and formation energy", "method": {"name": "r²SCAN", "program": "dft", "known_error": "On magnetic metals in our tests, it missed measured formation enthalpies by 0.08 eV per atom and volumes by 2% on average. Its competing phases and elements may have used any of our builds. Put on one zero, their energies agreed within 0.13 meV per atom in nine of ten, but about one magnetic run in fifty ended in another state."}, "notes": ["A learned potential took the relaxation's first steps, and DFT finished it. No distortion of lower symmetry was looked for, except any that an order of spins or orbitals brings, so the crystal may be unstable against one.", "The hull is built from a list of measured and predicted phases of these elements, in the same method. Most of those were relaxed by a learned potential and then loosely by DFT, which in a few left the potential's cell as it was.", "In our tests the cohesive energies of 22 transition metals missed by 0.4 eV per atom on average, and a compound carries its elements' errors in proportion.", "The states at the Fermi level are averaged over about 0.1 eV.", "A label such as Fe1 counts that element's sites, in the structure's order.", "The formation energy is relative to bcc V, antiferromagnetic δ-Mn (lower in r²SCAN than its usual form) and ferromagnetic bcc Fe.", "Our list of phases has no other structure of this formula, so none was compared.", "r²SCAN puts the magnetic metals Cr, Fe and Co too low in energy beside many of their compounds, so one that has been made can seem unstable, most of all where that element is among its competing phases. In our tests, the formation energies of CoSb, Co₂P, Zr₂Co, HfCo₂, FeGe, FeSi and Cr₃Si lay about 0.1 to 0.2 eV per atom above measured ones, but those of Pt's alloys with Cr or Fe (CrPt₃, FePt, FePt₃ and Fe₃Pt) lay about as far below.", "r²SCAN can give a metal moments that are too large, or that the real one lacks, and can choose the wrong order."], "structure": {"cell": {"a": 2.542, "b": 8.188, "c": 7.064, "beta": 89.83}, "sites": [["V", "2e", 0, 0.1247, 0.25], ["Mn", "2e", 0, 0.6251, 0.25], ["Fe", "4g", 0.3597, 0.374, 0.0835], ["Fe", "4g", 0.3414, 0.1233, 0.5833]], "relaxed_in": "r²SCAN", "before_relaxation": {"source": "a calculated one from the Alexandria database", "space_group": "P2/c", "cell": {"a": 2.451, "b": 8.05, "c": 6.981, "beta": 90.08}, "sites": [["V", "2e", 0, 0.125, 0.25], ["Mn", "2e", 0, 0.626, 0.25], ["Fe", "4g", 0.3333, 0.3776, 0.0832], ["Fe", "4g", 0.3342, 0.128, 0.5841]]}}, "values": {"formation_energy_eV_per_atom": 0.024, "energy_above_hull_meV_per_atom": 119, "cohesive_energy_eV_per_atom": 4.4, "band_gap_eV": 0.0, "states_at_fermi_level_per_eV_per_atom": 0.64, "unenhanced_sommerfeld_coefficient_mJ_per_K2_per_mol_of_atoms": 1.5, "density_g_per_cm3": 7.44, "volume_Å3_per_atom": 12.25, "magnetic_order": "ferrimagnetic", "kind_of_order_is_decided_in_this_method": true, "net_moment_μB_per_formula_unit": 11.18, "dimensions_of_bonding": 3, "is_polar": false, "nearest_neighbours_Å": {"Fe–Fe": 2.46, "V–Fe": 2.5, "Mn–Fe": 2.53}, "neighbours": {"V": "12 Fe (6 at 2.50 to 2.53 and 6 at 2.87 to 2.89 Å) and 2 V at 2.54 Å", "Mn": "12 Fe (6 at 2.53 to 2.54 and 6 at 2.86 to 2.91 Å) and 2 Mn at 2.54 Å", "Fe1": "8 Fe (5 at 2.46 to 2.54 and 3 at 2.97 to 3.00 Å), 2 V at 2.53 and 2.87 Å and 4 Mn (2 at 2.53 to 2.54 and 2 at 2.86 to 2.88 Å)", "Fe2": "8 Fe (5 at 2.47 to 2.54 and 3 at 2.91 to 2.97 Å), 4 V (2 at 2.50 to 2.51 and 2 at 2.88 to 2.89 Å) and 2 Mn at 2.53 and 2.91 Å"}, "lowest_mixture_of_other_formulas": [{"formula": "VFe7", "space_group": "I4/mmm", "share_of_atoms": 0.762, "formation_energy_eV_per_atom": -0.08, "structure_is_from": "our own calculations"}, {"formula": "VMn2", "space_group": "I4/mmm", "share_of_atoms": 0.214, "formation_energy_eV_per_atom": -0.161, "structure_is_by_analogy": true}, {"formula": "Mn", "share_of_atoms": 0.024}], "energy_above_that_mixture_meV_per_atom": 119}, "run_times": {"relaxation_and_ground_state": ["The learned potential PET-OMat, first guess at the structure, which DFT may not use (12 atoms): 11 s on 4 vCPUs (AMD EPYC).", "r²SCAN single point (12 atoms, 81 k-points, spin-polarised): 84 s on 4 vCPUs (Intel Xeon).", "r²SCAN relaxation, 2 runs (spin-polarised): 32 s (12 atoms, 264 k-points, 10 steps) and 62 s (24 atoms, 144 k-points, 7 steps) on 16 vCPUs (AMD EPYC).", "r²SCAN single point, 74 runs (spin-polarised): from 9 s (12 atoms, 312 k-points, light settings) to 69 s (12 atoms, 288 k-points, light settings) on 16 vCPUs, summing to 30 min.", "r²SCAN single point with band energies, 2 runs (12 atoms, 560 k-points, spin-polarised): 24 s (bands at 213 k-points) and 97 s (bands at 214 k-points) on 16 vCPUs.", "Together these used 9.1 vCPU-hours."]}}